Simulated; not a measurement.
{"formula": "LaTi4S8", "space_group": "R-3m", "property": "relaxed structure and formation energy", "method": {"name": "r²SCAN", "program": "dft", "known_error": "On compounds other than oxides and halides in our tests, it missed measured formation enthalpies by 0.06 eV per atom and volumes by 1.6% on average. Its competing phases and elements may have used any of our builds. Put on one zero, their energies agreed within 0.13 meV per atom in nine of ten, but about one magnetic run in fifty ended in another state."}, "notes": ["A learned potential took the relaxation's first steps, and DFT finished it. No distortion of lower symmetry was looked for, except any that an order of spins or orbitals brings, so the crystal may be unstable against one.", "The hull is built from a list of measured and predicted phases of these elements, in the same method. Most of those were relaxed by a learned potential and then loosely by DFT, which in a few left the potential's cell as it was.", "In our tests the cohesive energies of 22 transition metals missed by 0.4 eV per atom on average, and a compound carries its elements' errors in proportion.", "The states at the Fermi level are averaged over about 0.1 eV.", "A label such as Ti1 counts that element's sites, in the structure's order.", "Our list of phases has no other structure of this formula, so none was compared."], "caution": "Some of these results are doubtful; see the notes after them.", "values": {"formation_energy_eV_per_atom": -1.764, "energy_above_hull_meV_per_atom": 13, "cohesive_energy_eV_per_atom": 5.33, "band_gap_eV": 0.0, "states_at_fermi_level_per_eV_per_atom": 0.52, "unenhanced_sommerfeld_coefficient_mJ_per_K2_per_mol_of_atoms": 1.22, "density_g_per_cm3": 3.45, "volume_Å3_per_atom": 21.72, "magnetic_order": "ferromagnetic", "kind_of_order_is_decided_in_this_method": false, "net_moment_μB_per_formula_unit": 0.21, "dimensions_of_bonding": 3, "is_polar": false, "nearest_neighbours_Å": {"Ti–S": 2.43, "La–S": 2.84}, "neighbours": {"La": "6 S at 2.84 Å [LaS₆ octahedron, angles 77 to 103°]", "Ti1": "6 S at 2.43 Å [TiS₆ octahedron]", "Ti2": "6 S (2 at 2.43 and 4 at 2.47 Å) [TiS₆ octahedron]", "S1": "3 Ti at 2.43 Å", "S2": "3 Ti (1 at 2.43 and 2 at 2.47 Å) and 1 La at 2.84 Å"}, "shortest_distances_of_other_pairs_Å": {"Ti–Ti": 3.45, "La–Ti": 3.96}, "lowest_mixture_of_other_formulas": [{"formula": "Ti7S12", "space_group": "P-1", "share_of_atoms": 0.487, "formation_energy_eV_per_atom": -1.574, "structure_is_from": "the Materials Project"}, {"formula": "Ti2S3", "space_group": "Cc", "share_of_atoms": 0.321, "formation_energy_eV_per_atom": -1.641, "structure_is_by_analogy": true}, {"formula": "La2S3", "space_group": "Pnma", "share_of_atoms": 0.192, "formation_energy_eV_per_atom": -2.517, "structure_is_from": "the Materials Project"}], "energy_above_that_mixture_meV_per_atom": 13}, "structure": {"cell": {"a": 6.908, "c": 20.499}, "sites": [["La", "3a", 0, 0, 0], ["Ti", "3b", 0, 0, 0.5], ["Ti", "9d", 0.5, 0, 0.5], ["S", "6c", 0, 0, 0.2346], ["S", "18h", 0.1635, 0.8365, 0.5702]], "relaxed_in": "r²SCAN", "before_relaxation": {"source": "a calculated one from the Alexandria database", "space_group": "R-3m", "cell": {"a": 6.89, "c": 20.601}, "sites": [["La", "3a", 0, 0, 0], ["Ti", "3b", 0, 0, 0.5], ["Ti", "9d", 0.5, 0, 0.5], ["S", "6c", 0, 0, 0.2349], ["S", "18h", 0.1633, 0.8367, 0.5707]]}}, "notes_on_the_results": {"notes": ["Through its 6 S, La shares edges with 6 Ti, and corners with 6 Ti. Through its 6 S, Ti1 shares edges with 6 Ti, and corners with 6 La. Through its 6 S, Ti2 shares edges with 2 La and 6 Ti.", "The formation energy is relative to double hcp La, ω-Ti (lower in r²SCAN than its usual form) and orthorhombic S₈.", "The relaxed crystal is itself among the listed phases, one from Alexandria.", "The magnetic order is undecided, since the lowest states are too close to rank with confidence. DFT often gives a metal weak moments that the real one lacks, so this one's may not be real."]}, "run_times": {"relaxation_and_ground_state": ["The learned potential PET-MAD, first guess at the structure, which DFT may not use (13 atoms): 9 s on 4 vCPUs (AMD EPYC).", "r²SCAN single point, 7 runs (13 atoms): from 10 s (5×5×5 k-mesh, light settings) to 19 s (5×5×5 k-mesh, spin-polarised, light settings) on 4 vCPUs (AMD EPYC), summing to 1.8 min.", "r²SCAN single point, 5 runs (spin-polarised): from 14 s (13 atoms, 5×5×5 k-mesh, light settings) to 20 s (13 atoms, 7×7×7 k-mesh) on 16 vCPUs (AMD EPYC), summing to 80 s.", "r²SCAN relaxation, 2 runs (13 atoms, 196 k-points, spin-polarised, 5 steps): 21 s each on 16 vCPUs (AMD EPYC).", "r²SCAN single point with band energies (13 atoms, 7×7×7 k-mesh, bands at 94 k-points, spin-polarised): 19 s on 16 vCPUs (AMD EPYC).", "Together these used 45 vCPU-minutes."]}}